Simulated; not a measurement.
{"material": "amorphous Ti₀.₈Al₀.₂O₁.₉ on InGaAs₂", "family": "amorphous insulators on silicon, germanium and other cubic channels", "design": {"channel": "InGaAs2", "host": "Ti", "guest": "Al", "share": 0.2, "nitrogen": 0}, "what": "one periodic stack of amorphous Ti₀.₈Al₀.₂O₁.₉ and InGaAs₂(001), with two interfaces", "formula": "Al10Ga24In24Ti40As40O107", "method": "A stack is periodic, with two abrupt interfaces on InGaAs₂(001), and has no native oxide, interlayer, hydrogen or fixed charge. Both of the channel's faces end in Ga and In. The insulator has just enough extra anions to take the electrons of the faces' cut bonds. The channel is an unstrained, ordered cell of eight atoms, and not a random alloy. The insulator was melted and quenched between the faces by the learned potential PET-MAD, with every mass set to 25 u, under restraints that keep the channel whole, its back bonds free of anions, the anions apart and the film unpolarised. Then r²SCAN relaxed it for up to about eight steps at one k-point, with the channel's inner planes held, and lined up the two sides by the potentials at their atoms. The insulator's edges are medians over 6 cells of the glass alone, which PET-MAD quenched and r²SCAN relaxed. They are from PBE0 with 1/ε∞ of exact exchange, in one snapshot of PET-MAD's zero-point and 300 K vibrations. The channel's edges are HSE06's at r²SCAN's lattice, with the valence edge raised as spin–orbit coupling raises r²SCAN's. The code is our DFT code, but for the channel's lattice and spin–orbit shift and the glass's ε∞, which are VASP's.", "check_against_measurements": {"summary": "This method failed its check, against internal photoemission from one group on 12 channels and photoemission from seven groups on silicon. Between channels, a change in the insulator's conduction edge over the channel's valence edge was 0.68 eV off (root mean square), where 0.5 was allowed and predicting no change gives 0.70. A change of insulator was 0.69 eV off for electrons, against 0.64, and 0.87 for holes, against 0.92. Without silica, both were about twice as far off as predicting no change. Against internal photoemission, the conduction edges of insulators other than silica lay 0.5 eV too low on silicon, on average, and 0.5 eV too high on germanium. Barriers for holes were 0.7 eV too high on average, and Al₂O₃'s and HfO₂'s on silicon 0.9 to 2.3 eV too high. Nine of the alloy channels weren't compared, SiGe among them. The channel's gap, which the barrier for electrons subtracts, is unchecked, as are the density, the permittivity and the bonds.", "properties": {}}, "caveats": ["The potential feels no long-range field, and it sets where the ions near the interface end up, and so the interface's dipole. Melting eight pairs again in r²SCAN moved their mean barriers by up to 0.7 eV, and the standard errors leave that out.", "A stack has a gap if r²SCAN gives it over 0.3 eV at its one k-point. The others are averaged in, and the mean is unsound if they are the majority.", "By our own rule, a cell is partly crystallised if its cations' strongest Bragg peak is over half a perfect crystal's. Glassy ones have 0.15 to 0.4 of it, and some lie between.", "The hybrid's gaps of these glasses can miss those of real films by about 2 eV either way. Silica's is 9.9 eV against a measured 8.9 (Afanas'ev and Stesmans, 2000)."], "this_stack": {"electron_barrier_ev": 1.565, "hole_barrier_ev": 2.633, "r2scan_gap_at_one_k_point_ev": 1.283}, "mean_of_all_stacks": {"electron_barrier_ev": 1.65, "hole_barrier_ev": 2.548, "percent_with_a_gap": 100.0}, "partly_crystallised": false, "strongest_bragg_peak_of_the_cations": 0.212, "mean_atom_of_the_channel_faces": {"bonds_to_insulator_anions": 2.312, "bonds_to_insulator_cations": 0.25, "bonds_along_the_face": 0.0, "share_with_under_four_bonds": 0.062}, "largest_force_left_ev_angstrom": 0.116, "quench_ps": 13.8, "structure_from_learned_potential": {"lattice_angstrom": [[11.782, 0.0, 0.0], [0.0, 11.782, 0.0], [0.0, 0.0, 31.974]], "sites_fractional": [["Ga", 0.9828, 0.0082, 0.4581], ["In", 0.236, 0.2158, 0.4638], ["Ga", 0.9878, 0.503, 0.4567], ["In", 0.2538, 0.7861, 0.4607], ["Ga", 0.5361, 0.029, 0.461], ["In", 0.7477, 0.2739, 0.4564], ["Ga", 0.5296, 0.5416, 0.4604], ["In", 0.7636, 0.7669, 0.4623], ["As", 0.1223, 0.3752, 0.4201], ["As", 0.3925, 0.1265, 0.4161], ["As", 0.1018, 0.8767, 0.4124], ["As", 0.3896, 0.6479, 0.4182], ["As", 0.603, 0.389, 0.4121], ["As", 0.8853, 0.146, 0.4136], ["As", 0.6225, 0.8814, 0.4142], ["As", 0.8867, 0.6377, 0.4115], ["Ga", 0.0069, 0.2585, 0.3685], ["In", 0.2504, 0.0002, 0.3699], ["Ga", 0.0016, 0.7504, 0.3656], ["In", 0.2556, 0.5052, 0.3719], ["Ga", 0.4985, 0.2529, 0.368], ["In", 0.7567, 0.0065, 0.3695], ["Ga", 0.5057, 0.762, 0.368], ["In", 0.7523, 0.505, 0.3688], ["As", 0.1151, 0.125, 0.3224], ["As", 0.385, 0.375, 0.3224], ["As", 0.1151, 0.625, 0.3224], ["As", 0.385, 0.875, 0.3224], ["As", 0.6151, 0.125, 0.3224], ["As", 0.885, 0.375, 0.3224], ["As", 0.6151, 0.625, 0.3224], ["As", 0.885, 0.875, 0.3224], ["Ga", 0.0, 0.0, 0.2764], ["In", 0.25, 0.25, 0.2764], ["Ga", 0.0, 0.5, 0.2764], ["In", 0.25, 0.75, 0.2764], ["Ga", 0.5, 0.0, 0.2764], ["In", 0.75, 0.25, 0.2764], ["Ga", 0.5, 0.5, 0.2764], ["In", 0.75, 0.75, 0.2764], ["As", 0.1151, 0.375, 0.2303], ["As", 0.385, 0.125, 0.2303], ["As", 0.1151, 0.875, 0.2303], ["As", 0.385, 0.625, 0.2303], ["As", 0.6151, 0.375, 0.2303], ["As", 0.885, 0.125, 0.2303], ["As", 0.6151, 0.875, 0.2303], ["As", 0.885, 0.625, 0.2303], ["Ga", 0.0, 0.25, 0.1842], ["In", 0.25, 0.0, 0.1842], ["Ga", 0.0, 0.75, 0.1842], ["In", 0.25, 0.5, 0.1842], ["Ga", 0.5, 0.25, 0.1842], ["In", 0.75, 0.0, 0.1842], ["Ga", 0.5, 0.75, 0.1842], ["In", 0.75, 0.5, 0.1842], ["As", 0.1151, 0.125, 0.1382], ["As", 0.385, 0.375, 0.1382], ["As", 0.1151, 0.625, 0.1382], ["As", 0.385, 0.875, 0.1382], ["As", 0.6151, 0.125, 0.1382], ["As", 0.885, 0.375, 0.1382], ["As", 0.6151, 0.625, 0.1382], ["As", 0.885, 0.875, 0.1382], ["Ga", 0.9967, 0.9989, 0.0936], ["In", 0.2538, 0.247, 0.0911], ["Ga", 0.9942, 0.4965, 0.093], ["In", 0.247, 0.7538, 0.094], ["Ga", 0.4971, 0.0038, 0.0906], ["In", 0.7495, 0.2535, 0.0914], ["Ga", 0.5032, 0.4989, 0.0928], ["In", 0.7564, 0.7428, 0.0901], ["As", 0.1076, 0.3662, 0.0465], ["As", 0.3825, 0.1258, 0.0423], ["As", 0.1153, 0.878, 0.0482], ["As", 0.3848, 0.6295, 0.0483], ["As", 0.6119, 0.3767, 0.0446], ["As", 0.8837, 0.1203, 0.0485], ["As", 0.6176, 0.8776, 0.0455], ["As", 0.8982, 0.6213, 0.0451], ["Ga", 0.0196, 0.2155, 0.0014], ["In", 0.2278, 0.0107, 0.9971], ["Ga", 0.0437, 0.7495, 0.994], ["In", 0.2317, 0.5149, 0.0099], ["Ga", 0.5183, 0.2342, 0.9973], ["In", 0.7306, 0.0227, 0.9989], ["Ga", 0.4653, 0.7871, 0.0068], ["In", 0.7487, 0.5062, 0.002], ["Ti", 0.9381, 0.3891, 0.8175], ["O", 0.6501, 0.304, 0.5909], ["O", 0.8576, 0.8541, 0.6365], ["Ti", 0.4663, 0.5792, 0.5612], ["O", 0.1703, 0.4358, 0.7259], ["O", 0.357, 0.8808, 0.7858], ["O", 0.89, 0.0404, 0.8237], ["Ti", 0.0566, 0.3147, 0.6035], ["O", 0.9284, 0.2171, 0.7068], ["O", 0.6288, 0.1461, 0.9776], ["O", 0.2297, 0.8842, 0.512], ["Ti", 0.7492, 0.4934, 0.5145], ["O", 0.0145, 0.8926, 0.8012], ["O", 0.8976, 0.7677, 0.5176], ["O", 0.2761, 0.0094, 0.9227], ["Ti", 0.6728, 0.7032, 0.7575], ["O", 0.8984, 0.7541, 0.9729], ["Ti", 0.6225, 0.8691, 0.8804], ["Ti", 0.4894, 0.935, 0.6432], ["O", 0.9559, 0.4387, 0.6994], ["Ti", 0.7565, 0.5449, 0.9044], ["Ti", 0.5027, 0.4808, 0.8434], ["O", 0.3873, 0.2655, 0.6104], ["Ti", 0.2722, 0.5207, 0.7018], ["Ti", 0.2043, 0.5271, 0.6107], ["O", 0.1157, 0.6173, 0.9742], ["O", 0.42, 0.4713, 0.7035], ["O", 0.0636, 0.6673, 0.89], ["O", 0.7716, 0.8295, 0.7558], ["O", 0.6876, 0.5749, 0.7261], ["O", 0.6987, 0.8484, 0.5208], ["O", 0.6997, 0.8635, 0.9288], ["O", 0.5596, 0.4001, 0.7953], ["Ti", 0.9144, 0.4945, 0.6507], ["O", 0.6214, 0.5034, 0.8792], ["O", 0.0261, 0.2805, 0.7941], ["O", 0.5635, 0.2872, 0.6656], ["O", 0.4306, 0.1247, 0.8096], ["Ti", 0.738, 0.9512, 0.6272], ["O", 0.1172, 0.1269, 0.9709], ["O", 0.8327, 0.9908, 0.5722], ["Ti", 0.2969, 0.64, 0.8571], ["Ti", 0.9889, 0.7717, 0.636], ["O", 0.0352, 0.4249, 0.9183], ["O", 0.7273, 0.1131, 0.6415], ["O", 0.8284, 0.6799, 0.8979], ["O", 0.2564, 0.152, 0.5296], ["Ti", 0.8054, 0.1548, 0.8491], ["Ti", 0.4284, 0.3749, 0.6582], ["O", 0.3092, 0.5841, 0.577], ["O", 0.9242, 0.2331, 0.9531], ["O", 0.6677, 0.1872, 0.8278], ["Ti", 0.8705, 0.1891, 0.6558], ["O", 0.677, 0.5999, 0.8019], ["Ti", 0.1324, 0.5344, 0.9212], ["O", 0.1628, 0.2061, 0.7375], ["O", 0.3782, 0.0763, 0.7271], ["O", 0.0198, 0.2037, 0.5682], ["Ti", 0.6461, 0.4497, 0.6091], ["O", 0.5737, 0.7245, 0.875], ["O", 0.2092, 0.6338, 0.6613], ["Ti", 0.3194, 0.2719, 0.5626], ["Ti", 0.3591, 0.3684, 0.9166], ["O", 0.8593, 0.5473, 0.5492], ["O", 0.45, 0.5308, 0.5092], ["O", 0.9531, 0.0829, 0.6338], ["Ti", 0.5588, 0.8656, 0.5424], ["O", 0.3629, 0.2599, 0.6927], ["Ti", 0.1849, 0.1272, 0.8975], ["Al", 0.0096, 0.9789, 0.8516], ["Al", 0.8487, 0.9128, 0.525], ["O", 0.4549, 0.3256, 0.9554], ["O", 0.1248, 0.9998, 0.5834], ["O", 0.4959, 0.728, 0.5556], ["O", 0.636, 0.5293, 0.5606], ["O", 0.4952, 0.4874, 0.6179], ["O", 0.5561, 0.1297, 0.5723], ["O", 0.9956, 0.9945, 0.5229], ["O", 0.2024, 0.0335, 0.7841], ["O", 0.0374, 0.7153, 0.5862], ["O", 0.0141, 0.5241, 0.8172], ["Ti", 0.8431, 0.8699, 0.8024], ["O", 0.4687, 0.7425, 0.9506], ["Ti", 0.2299, 0.9598, 0.6247], ["O", 0.6899, 0.3469, 0.5135], ["O", 0.9496, 0.6479, 0.6626], ["O", 0.5054, 0.0841, 0.6568], ["O", 0.8907, 0.2856, 0.8655], ["O", 0.6566, 0.5939, 0.9525], ["O", 0.9029, 0.3238, 0.627], ["Ti", 0.8537, 0.8332, 0.93], ["O", 0.4864, 0.9368, 0.8946], ["O", 0.9577, 0.8693, 0.8868], ["O", 0.0435, 0.4844, 0.6106], ["Al", 0.9089, 0.3471, 0.9172], ["O", 0.2757, 0.44, 0.6482], ["O", 0.4347, 0.3563, 0.8614], ["O", 0.4389, 0.3026, 0.5273], ["O", 0.2827, 0.7628, 0.8977], ["O", 0.1533, 0.9269, 0.8588], ["O", 0.0249, 0.0854, 0.8934], ["O", 0.1148, 0.8505, 0.9522], ["O", 0.8435, 0.9383, 0.4696], ["O", 0.8553, 0.4905, 0.8637], ["O", 0.3706, 0.9504, 0.6018], ["Ti", 0.535, 0.6354, 0.9187], ["O", 0.2142, 0.5214, 0.8699], ["O", 0.7606, 0.5006, 0.6418], ["Ti", 0.9722, 0.6498, 0.5396], ["Ti", 0.6867, 0.4744, 0.7699], ["Ti", 0.0564, 0.3165, 0.7092], ["Al", 0.4867, 0.1747, 0.7022], ["Ti", 0.2384, 0.7751, 0.6894], ["O", 0.1281, 0.0756, 0.4701], ["O", 0.528, 0.745, 0.7595], ["Ti", 0.3698, 0.8846, 0.9248], ["O", 0.198, 0.3705, 0.5756], ["O", 0.6737, 0.5963, 0.479], ["O", 0.5707, 0.2015, 0.7467], ["O", 0.6169, 0.1494, 0.4852], ["O", 0.2597, 0.2537, 0.915], ["Ti", 0.9415, 0.6256, 0.8519], ["O", 0.4795, 0.9419, 0.5035], ["Ti", 0.1212, 0.8166, 0.8989], ["O", 0.359, 0.8567, 0.6723], ["O", 0.8106, 0.4373, 0.9427], ["O", 0.3658, 0.8954, 0.984], ["O", 0.412, 0.6041, 0.817], ["Al", 0.3561, 0.0296, 0.7778], ["O", 0.6001, 0.9216, 0.595], ["O", 0.8579, 0.4294, 0.4755], ["O", 0.2611, 0.4676, 0.9477], ["O", 0.1312, 0.8441, 0.652], ["O", 0.1084, 0.2814, 0.6576], ["Al", 0.138, 0.177, 0.7911], ["O", 0.8807, 0.7252, 0.8168], ["O", 0.1656, 0.8323, 0.7369], ["Al", 0.2635, 0.1533, 0.702], ["O", 0.3116, 0.6682, 0.7308], ["Al", 0.9134, 0.0959, 0.9299], ["O", 0.0581, 0.586, 0.4988], ["Ti", 0.5403, 0.2263, 0.7995], ["Ti", 0.1678, 0.8749, 0.7905], ["Ti", 0.1631, 0.0141, 0.5243], ["O", 0.8155, 0.4009, 0.7829], ["Al", 0.5943, 0.185, 0.623], ["O", 0.1817, 0.1696, 0.8444], ["Al", 0.9748, 0.0596, 0.5784], ["O", 0.874, 0.9788, 0.96], ["Ti", 0.5787, 0.2359, 0.5347], ["O", 0.4168, 0.5539, 0.8954], ["O", 0.7178, 0.8958, 0.8367], ["Ti", 0.381, 0.7275, 0.7764], ["O", 0.223, 0.0705, 0.66], ["O", 0.6333, 0.9011, 0.6667], ["O", 0.7872, 0.1035, 0.8993], ["O", 0.2322, 0.7278, 0.8145]]}, "structure_after_r2scan": {"lattice_angstrom": [[11.782, 0.0, 0.0], [0.0, 11.782, 0.0], [0.0, 0.0, 31.974]], "sites_fractional": [["Ga", 0.9829, 0.9992, 0.4591], ["In", 0.2336, 0.2071, 0.4647], ["Ga", 0.9883, 0.4969, 0.4543], ["In", 0.2464, 0.7697, 0.4597], ["Ga", 0.5342, 0.0193, 0.4616], ["In", 0.7479, 0.2627, 0.4552], ["Ga", 0.531, 0.5323, 0.4597], ["In", 0.7619, 0.7596, 0.4618], ["As", 0.1236, 0.368, 0.4196], ["As", 0.3915, 0.1222, 0.4168], ["As", 0.1008, 0.8705, 0.4122], ["As", 0.3911, 0.6419, 0.418], ["As", 0.6032, 0.3807, 0.4121], ["As", 0.8883, 0.1391, 0.4136], ["As", 0.6206, 0.876, 0.4143], ["As", 0.8855, 0.6336, 0.4108], ["Ga", 0.0056, 0.256, 0.3683], ["In", 0.2492, 0.9978, 0.3705], ["Ga", 0.9988, 0.7478, 0.3651], ["In", 0.2545, 0.5024, 0.3722], ["Ga", 0.496, 0.2495, 0.3679], ["In", 0.7549, 0.0039, 0.3699], ["Ga", 0.5041, 0.759, 0.3678], ["In", 0.7495, 0.5012, 0.3691], ["As", 0.1151, 0.125, 0.3224], ["As", 0.385, 0.375, 0.3224], ["As", 0.1151, 0.625, 0.3224], ["As", 0.385, 0.875, 0.3224], ["As", 0.6151, 0.125, 0.3224], ["As", 0.885, 0.375, 0.3224], ["As", 0.6151, 0.625, 0.3224], ["As", 0.885, 0.875, 0.3224], ["Ga", 0.0, 0.0, 0.2764], ["In", 0.25, 0.25, 0.2764], ["Ga", 0.0, 0.5, 0.2764], ["In", 0.25, 0.75, 0.2764], ["Ga", 0.5, 0.0, 0.2764], ["In", 0.75, 0.25, 0.2764], ["Ga", 0.5, 0.5, 0.2764], ["In", 0.75, 0.75, 0.2764], ["As", 0.1151, 0.375, 0.2303], ["As", 0.385, 0.125, 0.2303], ["As", 0.1151, 0.875, 0.2303], ["As", 0.385, 0.625, 0.2303], ["As", 0.6151, 0.375, 0.2303], ["As", 0.885, 0.125, 0.2303], ["As", 0.6151, 0.875, 0.2303], ["As", 0.885, 0.625, 0.2303], ["Ga", 0.0, 0.25, 0.1842], ["In", 0.25, 0.0, 0.1842], ["Ga", 0.0, 0.75, 0.1842], ["In", 0.25, 0.5, 0.1842], ["Ga", 0.5, 0.25, 0.1842], ["In", 0.75, 0.0, 0.1842], ["Ga", 0.5, 0.75, 0.1842], ["In", 0.75, 0.5, 0.1842], ["As", 0.1151, 0.125, 0.1382], ["As", 0.385, 0.375, 0.1382], ["As", 0.1151, 0.625, 0.1382], ["As", 0.385, 0.875, 0.1382], ["As", 0.6151, 0.125, 0.1382], ["As", 0.885, 0.375, 0.1382], ["As", 0.6151, 0.625, 0.1382], ["As", 0.885, 0.875, 0.1382], ["Ga", 0.9988, 0.9972, 0.0934], ["In", 0.2554, 0.2449, 0.0909], ["Ga", 0.9964, 0.4945, 0.093], ["In", 0.2498, 0.7514, 0.0936], ["Ga", 0.4987, 0.0017, 0.0905], ["In", 0.7523, 0.251, 0.0912], ["Ga", 0.5053, 0.4968, 0.0927], ["In", 0.7574, 0.7415, 0.0904], ["As", 0.1068, 0.3606, 0.0455], ["As", 0.386, 0.1239, 0.0417], ["As", 0.1152, 0.8744, 0.0476], ["As", 0.389, 0.6275, 0.0474], ["As", 0.6146, 0.3736, 0.044], ["As", 0.8871, 0.1175, 0.0471], ["As", 0.6191, 0.8747, 0.0449], ["As", 0.9, 0.6196, 0.0451], ["Ga", 0.0251, 0.2089, 0.9989], ["In", 0.2329, 0.005, 0.9975], ["Ga", 0.0448, 0.7411, 0.9941], ["In", 0.2353, 0.5093, 0.0112], ["Ga", 0.5252, 0.2297, 0.9965], ["In", 0.7342, 0.0173, 0.9983], ["Ga", 0.468, 0.7842, 0.0053], ["In", 0.7552, 0.4998, 0.0013], ["Ti", 0.944, 0.3755, 0.8165], ["O", 0.6572, 0.2852, 0.5913], ["O", 0.8611, 0.8321, 0.6399], ["Ti", 0.4735, 0.5627, 0.5605], ["O", 0.1785, 0.4142, 0.7266], ["O", 0.3629, 0.8648, 0.7868], ["O", 0.8943, 0.0259, 0.823], ["Ti", 0.0646, 0.2902, 0.6067], ["O", 0.9354, 0.193, 0.7095], ["O", 0.6322, 0.1393, 0.9755], ["O", 0.2301, 0.8736, 0.5104], ["Ti", 0.7527, 0.4812, 0.5125], ["O", 0.0172, 0.8783, 0.7993], ["O", 0.8939, 0.7548, 0.5164], ["O", 0.2781, 0.0012, 0.9196], ["Ti", 0.6762, 0.6867, 0.7545], ["O", 0.9024, 0.7409, 0.97], ["Ti", 0.624, 0.8557, 0.8789], ["Ti", 0.4956, 0.9121, 0.6442], ["O", 0.961, 0.4163, 0.7013], ["Ti", 0.7588, 0.5315, 0.9035], ["Ti", 0.5048, 0.4655, 0.843], ["O", 0.4005, 0.2438, 0.6113], ["Ti", 0.2811, 0.4983, 0.7026], ["Ti", 0.2134, 0.5018, 0.612], ["O", 0.1194, 0.6099, 0.974], ["O", 0.4298, 0.4496, 0.7053], ["O", 0.0658, 0.6528, 0.8899], ["O", 0.7761, 0.8108, 0.7549], ["O", 0.6914, 0.5552, 0.7246], ["O", 0.6962, 0.8413, 0.5208], ["O", 0.6997, 0.8496, 0.9272], ["O", 0.5641, 0.3836, 0.7951], ["Ti", 0.9236, 0.4724, 0.6521], ["O", 0.6257, 0.4889, 0.8773], ["O", 0.0334, 0.2683, 0.7913], ["O", 0.5716, 0.2627, 0.6667], ["O", 0.433, 0.1136, 0.8087], ["Ti", 0.7434, 0.9298, 0.629], ["O", 0.125, 0.1213, 0.9684], ["O", 0.838, 0.9688, 0.5748], ["Ti", 0.3003, 0.6269, 0.8573], ["Ti", 0.9929, 0.7509, 0.6369], ["O", 0.0399, 0.4124, 0.9185], ["O", 0.7332, 0.0907, 0.6425], ["O", 0.8302, 0.6664, 0.8961], ["O", 0.2622, 0.1366, 0.5302], ["Ti", 0.8115, 0.1414, 0.848], ["Ti", 0.4397, 0.3542, 0.6599], ["O", 0.3178, 0.5609, 0.5788], ["O", 0.9272, 0.2208, 0.9511], ["O", 0.674, 0.1723, 0.8264], ["Ti", 0.8777, 0.1655, 0.6585], ["O", 0.6829, 0.5875, 0.7996], ["Ti", 0.1363, 0.5233, 0.9226], ["O", 0.1721, 0.1859, 0.7385], ["O", 0.3831, 0.0542, 0.7268], ["O", 0.0287, 0.1815, 0.5703], ["Ti", 0.6546, 0.4325, 0.6079], ["O", 0.5764, 0.7103, 0.8731], ["O", 0.2164, 0.6092, 0.6619], ["Ti", 0.3291, 0.2518, 0.5643], ["Ti", 0.3632, 0.3628, 0.9167], ["O", 0.864, 0.5332, 0.5471], ["O", 0.4531, 0.5162, 0.5088], ["O", 0.9605, 0.06, 0.6358], ["Ti", 0.5576, 0.8544, 0.5433], ["O", 0.3699, 0.2379, 0.6926], ["Ti", 0.1855, 0.1219, 0.9002], ["Al", 0.0142, 0.9647, 0.8507], ["Al", 0.8485, 0.9, 0.5256], ["O", 0.4616, 0.3207, 0.9545], ["O", 0.1305, 0.9766, 0.5841], ["O", 0.4994, 0.7122, 0.5547], ["O", 0.6398, 0.5136, 0.5599], ["O", 0.5051, 0.4662, 0.619], ["O", 0.5681, 0.1096, 0.5717], ["O", 0.9973, 0.979, 0.5242], ["O", 0.2077, 0.0171, 0.7851], ["O", 0.0339, 0.7004, 0.5857], ["O", 0.0192, 0.5092, 0.8168], ["Ti", 0.8482, 0.8535, 0.8014], ["O", 0.4729, 0.7361, 0.9494], ["Ti", 0.2374, 0.9346, 0.6252], ["O", 0.6971, 0.333, 0.5136], ["O", 0.9599, 0.6253, 0.6636], ["O", 0.5118, 0.0618, 0.6563], ["O", 0.8993, 0.2716, 0.8643], ["O", 0.6604, 0.5834, 0.9511], ["O", 0.9106, 0.2986, 0.6292], ["Ti", 0.8549, 0.8219, 0.9283], ["O", 0.4866, 0.9238, 0.8911], ["O", 0.9601, 0.8548, 0.8853], ["O", 0.0506, 0.4596, 0.6125], ["Al", 0.9131, 0.3362, 0.9159], ["O", 0.2865, 0.4159, 0.6496], ["O", 0.4334, 0.3448, 0.8614], ["O", 0.447, 0.2864, 0.5289], ["O", 0.2863, 0.7502, 0.8973], ["O", 0.1554, 0.9051, 0.8567], ["O", 0.0276, 0.0678, 0.8933], ["O", 0.1184, 0.84, 0.9517], ["O", 0.8437, 0.9307, 0.4705], ["O", 0.8592, 0.4753, 0.863], ["O", 0.3774, 0.9259, 0.6017], ["Ti", 0.538, 0.6267, 0.9184], ["O", 0.2186, 0.5082, 0.8711], ["O", 0.7712, 0.4809, 0.6404], ["Ti", 0.9725, 0.6392, 0.5378], ["Ti", 0.6908, 0.4589, 0.7694], ["Ti", 0.0618, 0.2948, 0.7124], ["Al", 0.4923, 0.151, 0.7021], ["Ti", 0.2425, 0.7521, 0.6903], ["O", 0.1247, 0.0698, 0.4724], ["O", 0.5308, 0.7271, 0.7573], ["Ti", 0.3711, 0.8759, 0.9228], ["O", 0.2066, 0.3482, 0.5783], ["O", 0.6748, 0.5862, 0.4785], ["O", 0.5782, 0.1788, 0.746], ["O", 0.6199, 0.1385, 0.4843], ["O", 0.2619, 0.2489, 0.9153], ["Ti", 0.9445, 0.6109, 0.8518], ["O", 0.4793, 0.9322, 0.5046], ["Ti", 0.1226, 0.802, 0.8989], ["O", 0.3624, 0.8332, 0.6724], ["O", 0.8145, 0.4254, 0.9421], ["O", 0.3692, 0.8916, 0.9816], ["O", 0.4161, 0.5901, 0.8167], ["Al", 0.3608, 0.0131, 0.7784], ["O", 0.6051, 0.9029, 0.5967], ["O", 0.8589, 0.4211, 0.4727], ["O", 0.2666, 0.4611, 0.9489], ["O", 0.1368, 0.82, 0.6519], ["O", 0.1173, 0.2577, 0.6608], ["Al", 0.1445, 0.1618, 0.7922], ["O", 0.8856, 0.7084, 0.8157], ["O", 0.173, 0.8136, 0.7371], ["Al", 0.2688, 0.1329, 0.7016], ["O", 0.3169, 0.6459, 0.7315], ["Al", 0.9153, 0.0832, 0.9288], ["O", 0.0597, 0.5813, 0.4961], ["Ti", 0.5467, 0.2102, 0.798], ["Ti", 0.1722, 0.859, 0.7913], ["Ti", 0.1654, 0.0015, 0.5252], ["O", 0.8202, 0.386, 0.7823], ["Al", 0.6016, 0.1643, 0.6231], ["O", 0.1809, 0.1558, 0.8456], ["Al", 0.9805, 0.0373, 0.5803], ["O", 0.8748, 0.9663, 0.9585], ["Ti", 0.5872, 0.22, 0.5352], ["O", 0.4213, 0.5425, 0.8951], ["O", 0.7232, 0.879, 0.8362], ["Ti", 0.3852, 0.711, 0.7764], ["O", 0.2317, 0.0479, 0.6596], ["O", 0.6363, 0.8759, 0.6681], ["O", 0.7897, 0.0915, 0.8981], ["O", 0.2356, 0.7107, 0.8139]]}, "definitions": "The barrier for holes is the channel's valence edge less the insulator's, and that for electrons is the insulator's conduction edge less the channel's. By our own rule, the glass's valence edge passes over one filled level for every 20 anions, which in oxides usually puts it 0.2 to 0.7 eV under the highest, and with nitrogen can put it further. Its conduction edge passes over up to as many empty levels that are spread over fewer than ten atoms.", "run_times": ["r²SCAN and HSE06 on the channel's crystal in our DFT code (8 atoms): 279 s on 16 vCPUs (AMD EPYC).", "melt, quench and vibrations of the glass with PET-MAD, 6 runs (116 atoms): 2,775 to 2,867 s each on 4 vCPUs (AMD EPYC).", "r²SCAN relaxation of the glass in our DFT code, 6 runs (116 atoms): 217 to 786 s each on 16 vCPUs (AMD EPYC, Intel Xeon).", "levels of the glass in our DFT code, once with HSE06 and twice with dielectric-dependent PBE0, 6 runs (116 atoms): 371 to 501 s each on 16 vCPUs (AMD EPYC, Intel Xeon).", "melt and quench of the insulator on the channel with PET-MAD, 10 runs (245 atoms): 866 to 1,718 s each on 16 vCPUs (AMD EPYC, Intel Xeon).", "r²SCAN relaxation of the stack in our DFT code, 10 runs (245 atoms): 226 to 738 s each on 16 vCPUs (AMD EPYC, Intel Xeon)."]}